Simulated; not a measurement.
{"formula": "Hf2SnP", "space_group": "R3m", "property": "optical response and colour of a metal", "method": {"name": "r²SCAN", "program": "dft", "known_error": "In our tests on 21 metals, its reflectance near 633 nm missed the measured one by 4 percentage points in the median, but by 19 to 28 in copper, TiN and AuAl₂, and in an earlier test by 38 in VN."}, "notes": ["The spectrum is that of independent particles, without local fields or spin–orbit coupling. The free electrons' damping isn't calculated, but taken as 0.1 eV. The transitions between bands are smeared by 0.1 eV, and their lifetimes, which would smooth peaks and dips, are left out.", "A reflectance is a flat surface's at normal incidence, and the colour is that of its mirror reflection in daylight. They and ε are means over polarisations. The film is free-standing and has that mean ε, and the sunlight is AM1.5G. The sphere is far smaller than the wavelength, and a value for a range is a mean over photon energy.", "The lowest plasmon is taken as the first energy at which ε₁ rises through zero with an ε₂ under 2, or under 5 if that zero is sharp. The strongest peak of energy loss can lie far higher. Over 8 eV ε₁ often grazes zero, so the plasmon can be many eV wide, and another zero could have counted. Its energy hasn't been tested against measurement.", "The remaining notes are on the crystal's structure and ground state.", "r²SCAN puts grey tin, the reference for Sn, about 0.1 eV per atom too far below white tin, the metal (against the real difference in Mehl et al., arXiv:2010.07168). So a metal's formation energy can be about 0.1 eV too high for each Sn atom, as our fit to measured intermetallics also finds, with a wide scatter. That changes its energy above the hull only where elemental Sn is a competing phase."], "structure": {"cell": {"a": 3.573, "c": 22.163}, "sites": [["Hf", "3a", 0, 0, 0], ["Hf", "3a", 0, 0, 0.2008], ["Sn", "3a", 0, 0, 0.4324], ["P", "3a", 0, 0, 0.6009]], "relaxed_in": "r²SCAN", "starting_structure": "a calculated one from the Alexandria database"}, "values": {"unscreened_plasma_energy_of_free_electrons_eV": 4.52, "least_unscreened_plasma_energy_over_polarisations_eV": 3.48, "polarisation_of_plasmon_and_onset": "across c", "lowest_plasmon_eV": 18.22, "interband_onset_eV": null, "reflectance_percent": {"450 nm": 48, "550 nm": 48, "633 nm": 49, "650 nm": 49}, "permittivity_at_633_nm": {"ε1": 4.0, "ε2": 18}, "interband_ε2": {"0.5 eV": 45, "0.75 eV": 33, "1 eV": 25, "1.25 eV": 20, "1.5 eV": 18, "2 eV": 18, "3 eV": 17, "5 eV": 10}, "colour_CIELAB": {"L*": 75, "a*": 1, "b*": 0, "C*": 1}, "sunlight_absorbed_by_an_opaque_piece_percent": 46, "daylight_through_a_10_nm_film_percent": 25, "width_of_hyperbolic_range_eV": 0.0, "absorption_of_a_small_sphere_in_water_um2_per_um3": {"400 to 700 nm": 13, "700 to 1350 nm": 6.5}, "mean_interband_ε2_from_800_to_2500_nm": 27}, "ground_state": {"method": "r²SCAN", "program": "dft", "energy_above_hull_meV_per_atom": 84, "magnetic_order": "none"}, "notes_on_the_results": {"notes": ["The free electrons' plasma energy is 4.52 eV (5.0 across c and 3.5 along c). The plasmon is given for light polarised across c, where the crystal conducts best. That polarisation's ε₁ first rises through zero at 1.38 eV, but with an ε₂ of 19 that is too damped to count as a plasmon. The lowest zero that is sharp, or has little loss, is the plasmon at 18.22 eV.", "For light polarised across c, the ε₂ of the transitions between bands is already over 1 at 0.3 eV, the lowest energy that is looked at, so no onset is given. A clear window, in which it stays under 1 just above the plasmon, is looked for only where the plasmon lies under 5 eV.", "At 633 nm, depending on the polarisation, it reflects 51% across c and 45% along c, a contrast of 6 points.", "The absorption of a small sphere of it in water has no strong, clear peak between 0.5 and 5 eV, but rises to 52 μm² per μm³ by 5 eV. The sphere's plasmon needs ε₁ near −3.5 and a small ε₂.", "From 2.98 eV to 5.11 eV, ε₁ is negative for one polarisation and positive for another, and that is the widest of several such stretches. But to count as hyperbolic it has to be larger in size than ε₂ in both, and no such range is 0.05 eV wide. Within that stretch it comes nearest at 3.20 eV, where ε is −2.1 + 15i across c and 4.3 + 15i along c."]}, "run_times": {"this_property": ["r²SCAN single point with independent-particle optics (4 atoms, 800 k-points, 71 bands, k·p interpolation between the k-points): 47 s on 4 vCPUs (AMD EPYC)."]}}